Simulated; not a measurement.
{"formula": "Sr2Au2BiSb", "space_group": "P-6m2", "property": "Mössbauer parameters", "of": {"nucleus": "121Sb"}, "method": {"name": "r²SCAN+rVV10", "program": "dft", "known_error": "These runs use's own PAW data, which differ from the ground state's."}, "notes": ["The parameters are for atoms at rest. Velocities are for the γ ray of 37.13 keV. The coupling is eQVzz, for the ground level's tabulated quadrupole moment Q of −543 mb (Stone, IAEA, INDC(NDS)-0833, 2021).", "Spin–orbit coupling is left out, which can move the gradients at and beside Au, Bi and Sb. In our tests it moved some heavy elements' by next to nothing, and Bi's in Bi₂Se₃ by over half."], "caution": "The crystal's structure or ground state is in some doubt; see the notes after the results.", "structure": {"cell": {"a": 4.769, "c": 8.685}, "sites": [["Sr", "2g", 0, 0, 0.2457], ["Au", "1c", "1/3", "2/3", 0], ["Au", "1f", "2/3", "1/3", 0.5], ["Bi", "1d", "1/3", "2/3", 0.5], ["Sb", "1e", "2/3", "1/3", 0]], "relaxed_in": "r²SCAN+rVV10", "starting_structure": "a calculated one from the Open Quantum Materials Database"}, "values": {"sites": {"Sb": {"isomer_shift_mm_per_s": 1.21, "quadrupole_coupling_mm_per_s": 11.63, "Vzz_1e21_V_per_m2": -26.5, "asymmetry": 0, "Vzz_axis": "along c"}}}, "ground_state": {"method": "r²SCAN+rVV10", "program": "dft", "energy_above_hull_meV_per_atom": 6, "magnetic_order": "none"}, "notes_on_the_results": {"notes": ["By Löwdin's projections in the DFT code, Sb's valence shell holds 1.54 s and 3.93 p electrons, of which the p orbital along the axis of Vzz holds 1.48 electrons, and the two across it 1.23 each on average. These counts move charge from anions to cations, so they compare only between sites with like neighbours, and to about 0.03 electron. In our tests such counts followed large changes of a gradient, but not always those of about 10%. In a few test crystals an s electron was worth about −19 mm/s of shift, and a p electron +1.", "The isomer shift is against InSb, from the density at the nucleus by a straight line that is fitted to the measured shifts of 16 sites. How well it ranks similar crystals hasn't been tested.", "The remaining notes are on the crystal's structure and ground state.", "The ground state's bands, in r²SCAN+rVV10, touch or overlap only slightly, and that functional can close a real gap."]}, "run_times": {"this_property": ["r²SCAN+rVV10 single point with electric field gradients (6 atoms, 2,890 k-points): 1.7 min on 4 vCPUs (Intel Xeon).", "r²SCAN+rVV10 single point with electric field gradients on a coarser k-mesh as a check (6 atoms, 1,352 k-points): 17 s on 4 vCPUs (Intel Xeon).", "r²SCAN+rVV10 single point (6 atoms, 320 k-points): 17 s on 4 vCPUs (AMD EPYC).", "Together these used 9.1 vCPU-minutes."]}}